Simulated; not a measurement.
{"material": "amorphous Zr₂Al₂O₇", "defect": "Mn in place of Zr", "method": "These results are calculated by density functional theory, in the hybrid HSE06 unless a key names another functional. The film is modelled by 6 periodic cells, with no surface, which were chosen from 8 for a low energy and a wide gap. First the learned potential PET-MAD-S 1.6 quenched them from the melt at about 60 K/ps, with springs to keep hot anions from pairing. r²SCAN then aged each by keeping whichever of over 100 local disturbances lowered it, and r²SCAN+rVV10 relaxed it to zero stress. Plain r²SCAN then relaxed its atoms once more. Each site is a random Zr atom of a cell. The film only relaxes about the defect, and isn't melted or annealed with it, so an impurity that was there during growth may be bonded otherwise. Our plane-wave PAW DFT code relaxed each charge at fixed volume and spin, first in r²SCAN (500 eV) from distorted starts and from the neighbouring charges' structures, and then in HSE06 (450 eV) from the best of those, at Γ. Spin–orbit coupling and zero-point motion are left out. Charged cells have Kumagai and Oba's correction, and vertical levels that of Gake et al., both in our own code, with the film's dielectric constants from perturbation theory in r²SCAN, at Γ in one to three of its cells.", "known_error": "In our tests, mostly on vacancies, H and main-group guests in oxides and nitrides, a site's thermodynamic level in HSE06 moved by 0.05 eV in VASP at the same structures (root mean square), by 0.2 in a cell four times as large, and by 0.2 with 60% more starts, which moved a mean of six sites by 0.1. Most hardly moved, and a few by 1 eV or more. Those starts moved HSE06's vertical levels by 0.4 eV, and formation energies in both HSE06 and r²SCAN by 0.2, apart from two sites in Si₃N₄. Where we compared them, HSE06's gaps of such cells lay from about 1.5 eV under measured ones (SiO₂ and AlN) to about 1 over (Nb₂O₅), so whether a level near an edge is in a real film's gap isn't settled.", "check_against_measurements": "In HSE06, eleven vertical levels in amorphous oxides were 0.9 eV from measured absorption, photoemission and detrapping energies (root mean square), which misses our bar of 0.6, though an absorption also has the attraction that these leave out. The error in a change was 1.2 eV, against 2.1 for predicting none. HSE06's thermodynamic levels in two silicate glasses failed against redox potentials in melts: under 80% of pairs were in order, and changes were worse than predicting none. A melt compensates each charge and these cells don't, and the errors follow the defect's charge, by about 1 eV for each unit.", "definitions": "A level is the Fermi level at which two relaxed charges are equal in energy, whatever barrier lies between them. A vertical level keeps the atoms of its first charge, and has no attraction between electron and hole. Each method's edges are its own highest filled and lowest empty levels of the same cell with nothing added. They can be tail states, and they and the film's own traps can lie on the miscoordinated atoms that a fast quench leaves. U is the level at which a charge gains an electron less that at which it loses one. It is given only at sites where every carrier is on or beside the defect, and the spin on the Mn changes in both steps with no bond between anions made or broken, so its mean needn't be the difference of the mean levels. A carrier counts as spread if under about half of it lies in a sphere of 15 atoms' volume. So small a cell can't hold a shallow, hydrogen-like state. A state with no unpaired electron is spin-restricted. Each method has its own state of each charge, which is the lowest that it found, except that one with a spread carrier has to be 0.7 eV lower to count, and one with a carrier trapped elsewhere 0.5 eV. Charges that weren't tried can be lower, as the film itself can trap further carriers. A bond is any contact within 0.45 Å of the covalent radii's sum that no third atom bridges at over 80°. Formation energies have the Fermi level at the method's own valence edge, and exchange atoms with δ-Mn and ω-Zr. They leave out what the glass itself gained, where undoing the defect shows a gain. If the Mn held all the change, its formal valence would be the charge plus 4. An atom's spin or share is that in its Voronoi cell.", "charges_tried": ["+1", "0", "−1", "−2"], "site": "1 of 6", "place_angstrom": [9.92, 1.6, 9.38], "bonds_of_the_Zr_that_was_there_in_r2scan": "O at 2.10, O at 2.13, O at 2.13, O at 2.18, O at 2.21, O at 2.21, O at 2.26 Å", "the_host_cells_atoms_by_number_of_bonds_in_r2scan": {"Al": {"4": 6, "5": 12, "6": 2}, "O": {"3": 49, "4": 20, "5": 1}, "Zr": {"5": 1, "6": 5, "7": 11, "8": 3}}, "structure_before_relaxing_made_from_the_r2scan_host": {"lattice_angstrom": [[10.687, 0.014, -0.02], [0.013, 10.925, -0.003], [-0.019, -0.003, 10.468]], "positions_angstrom": {"Al1": [6.76, 8.61, 7.38], "Al2": [6.93, 5.65, 7.02], "Al3": [1.57, 10.05, 5.78], "Al4": [-0.47, 3.11, 3.59], "Al5": [4.49, 10.68, 9.73], "Al6": [6.2, 10.56, 2.06], "Al7": [4.22, 9.47, 6.69], "Al8": [9.28, 9.75, 7.52], "Al9": [1.66, 5.19, 5.63], "Al10": [7.29, 9.53, 4.71], "Al11": [7.59, 9.87, 10.31], "Al12": [4.49, 6.7, 8.56], "Al13": [7.41, 6.09, 4.16], "Al14": [9.52, 4.32, 1.08], "Al15": [3.92, 2.64, 0.07], "Al16": [1.07, 5.98, 2.55], "Al17": [9.47, 0.79, 5.26], "Al18": [6.32, 3.26, 4.87], "Al19": [4.49, 6.58, 5.16], "Al20": [0.92, 8.93, 2.6], "O21": [3.4, 10.61, 5.44], "O22": [5.0, 8.1, 7.64], "O23": [8.96, 2.8, 2.08], "O24": [4.42, 8.3, 1.84], "O25": [9.03, 2.48, 4.87], "O26": [7.28, 6.44, 2.33], "O27": [1.85, 5.67, 0.85], "O28": [8.64, 0.37, 6.73], "O29": [8.76, 5.89, 5.44], "O30": [1.59, 9.46, 4.12], "O31": [7.3, 7.07, 8.02], "O32": [1.84, 4.18, 7.26], "O33": [-0.1, 4.56, 2.58], "O34": [3.35, 9.39, 9.82], "O35": [4.6, 3.74, 5.22], "O36": [5.9, 10.43, 0.28], "O37": [7.5, 9.87, 8.48], "O38": [0.56, 0.66, 5.73], "O39": [7.86, 1.96, 8.69], "O40": [0.34, 3.85, 5.24], "O41": [8.67, 10.65, 4.12], "O42": [4.57, 6.05, 3.49], "O43": [3.37, 0.95, -0.08], "O44": [6.15, 1.55, 5.48], "O45": [7.76, 4.23, 10.83], "O46": [3.23, 2.04, 6.56], "O47": [9.56, 6.17, 0.76], "O48": [4.72, 6.81, 10.28], "O49": [3.39, 5.73, 6.22], "O50": [5.83, 9.82, 3.61], "O51": [10.38, 10.58, 8.75], "O52": [10.85, 1.46, 3.15], "O53": [6.22, 6.38, 5.51], "O54": [2.86, 2.98, 1.46], "O55": [1.32, 1.43, 8.67], "O56": [3.83, 11.28, 2.9], "O57": [-0.14, 3.57, 10.28], "O58": [8.04, 7.96, 3.96], "O59": [2.02, 7.59, 2.29], "O60": [8.65, 0.41, 0.11], "O61": [5.28, 2.63, 3.27], "O62": [5.44, 5.22, 8.05], "O63": [10.5, 7.3, 3.24], "O64": [6.11, 9.84, 6.15], "O65": [4.06, 8.25, 5.14], "O66": [10.73, 9.19, 6.3], "O67": [0.7, 6.62, 6.08], "O68": [2.1, 5.26, 3.86], "O69": [5.67, 2.58, 10.62], "O70": [5.45, 2.52, 7.94], "O71": [8.13, 8.13, -0.07], "O72": [1.08, 8.46, 9.91], "O73": [8.28, 4.87, 8.16], "O74": [7.13, 3.94, 6.31], "O75": [0.46, 0.96, 0.63], "O76": [10.11, 9.51, 1.95], "O77": [4.85, 10.79, 8.02], "O78": [7.09, 1.13, 2.26], "O79": [2.7, 6.63, 8.82], "O80": [5.02, 4.55, 1.55], "O81": [10.09, 2.78, 7.62], "O82": [0.17, 5.92, 8.7], "O83": [8.25, 8.75, 6.21], "O84": [7.69, 9.65, 1.75], "O85": [3.33, 3.76, 9.31], "O86": [1.99, 10.05, 1.59], "O87": [2.6, 2.41, 3.89], "O88": [2.4, 9.23, 7.21], "O89": [7.17, 4.32, 3.7], "O90": [9.74, 8.08, 8.17], "Zr91": [3.94, 3.85, 7.23], "Zr92": [2.01, 1.23, 2.18], "Zr93": [6.78, 3.53, 9.09], "Zr94": [1.47, 4.69, 9.6], "Zr95": [6.59, 0.8, 7.35], "Zr96": [9.14, 0.49, 2.08], "Zr97": [9.2, 3.98, 6.33], "Zr98": [3.71, 4.08, 3.12], "Zr99": [3.67, 9.29, 3.45], "Zr100": [9.8, 7.68, 5.22], "Zr101": [2.82, 7.72, 0.36], "Zr102": [8.96, 6.59, 9.25], "Zr103": [1.26, 2.2, 6.86], "Zr104": [5.43, 6.49, 1.69], "Zr105": [4.16, 1.43, 4.74], "Zr106": [1.51, 10.52, 9.91], "Zr107": [8.81, 7.86, 1.89], "Zr108": [6.8, 3.1, 1.9], "Zr109": [1.06, 7.73, 7.9], "Mn110": [9.92, 1.6, 9.38]}}, "gap_in_hse06_ev": 5.54, "gap_in_r2scan_ev": 4.32, "levels": [{"charges": "+1/0", "above_valence_edge_in_hse06_ev": 1.55, "below_conduction_edge_in_hse06_ev": 3.99, "above_valence_edge_in_r2scan_ev": 0.05}, {"charges": "0/−1", "above_valence_edge_in_hse06_ev": 1.27, "below_conduction_edge_in_hse06_ev": 4.27, "above_valence_edge_in_r2scan_ev": 1.02}, {"charges": "−1/−2", "above_valence_edge_in_hse06_ev": 2.84, "below_conduction_edge_in_hse06_ev": 2.7, "above_valence_edge_in_r2scan_ev": 2.36}, {"charges": "+1/−1", "above_valence_edge_in_hse06_ev": 1.41, "below_conduction_edge_in_hse06_ev": 4.13, "above_valence_edge_in_r2scan_ev": 0.54}], "vertical_levels": [{"from_charge": "+1", "to_charge": "0", "above_valence_edge_in_hse06_ev": 4.29, "below_conduction_edge_in_hse06_ev": 1.25}, {"from_charge": "0", "to_charge": "−1", "above_valence_edge_in_hse06_ev": 3.17, "below_conduction_edge_in_hse06_ev": 2.37}, {"from_charge": "−1", "to_charge": "−2", "above_valence_edge_in_hse06_ev": 4.61, "below_conduction_edge_in_hse06_ev": 0.93}, {"from_charge": "−2", "to_charge": "−1", "above_valence_edge_in_hse06_ev": 1.13, "below_conduction_edge_in_hse06_ev": 4.41}], "u_by_charge_in_hse06_ev": {"−1": 1.57}, "states_in_hse06": [{"charge": "+1", "unpaired_electrons": 4, "carriers": "on or beside the defect", "lowest_of_the_charges_tried_at_fermi_levels": "below 1.41 eV", "formation_energy_in_r2scan_ev": 6.66, "correction_included_in_hse06_ev": 0.0, "bonds_of_the_added_Mn": "O at 1.82, O at 1.89, O at 1.90, O at 1.95 Å", "new_bonds_between_anions": ["O51–O60 at 1.41 Å"], "atoms_with_most_spin": [{"atom": "Mn110", "spin": 3.78}], "other_minima": [{"uncorrected_energy_over_this_in_hse06_ev": 0.82, "unpaired_electrons": 2}], "unpaired_electrons_tried_in_either_method": [0, 2, 4], "starts": {"HSE06": 2, "r²SCAN": 20}, "largest_force_ev_per_angstrom": 0.015, "relaxed_positions_of_atoms_that_moved_over_0.15_angstrom": {"Al1": [6.72, 8.53, 7.25], "Al8": [9.14, 9.67, 7.48], "Al11": [7.44, 9.59, 10.22], "O30": [1.54, 9.34, 4.21], "O51": [9.84, 10.72, 9.28], "O55": [1.0, 1.1, 8.44], "O57": [-0.04, 3.7, 10.29], "O60": [8.93, -0.25, -0.11], "O71": [7.82, 7.87, -0.01], "O72": [1.06, 8.62, 9.92], "O75": [0.46, 0.91, 0.85], "O78": [7.24, 1.13, 1.98], "O81": [10.21, 2.97, 7.58], "O86": [2.03, 10.07, 1.73], "O90": [9.68, 8.19, 8.37], "Zr92": [1.97, 1.28, 2.33], "Zr103": [1.27, 2.25, 6.68], "Zr106": [1.49, 10.63, 10.06], "Mn110": [9.88, 1.61, 8.75]}}, {"charge": "0", "unpaired_electrons": 3, "carriers": "on or beside the defect", "formation_energy_in_r2scan_ev": 6.71, "bonds_of_the_added_Mn": "O at 1.78, O at 1.81, O at 1.83, O at 1.92, O at 2.11 Å", "atoms_with_most_spin": [{"atom": "Mn110", "spin": 2.99}], "other_minima": [{"uncorrected_energy_over_this_in_hse06_ev": 0.16, "unpaired_electrons": 3}], "unpaired_electrons_tried_in_either_method": [1, 3], "starts": {"HSE06": 2, "r²SCAN": 13}, "largest_force_ev_per_angstrom": 0.026, "relaxed_positions_of_atoms_that_moved_over_0.15_angstrom": {"Al5": [4.39, 10.79, 9.76], "Al11": [7.46, 9.78, 10.28], "Al15": [3.96, 2.78, 0.12], "Al20": [0.89, 9.09, 2.57], "O27": [1.88, 5.81, 0.88], "O34": [3.26, 9.5, 9.9], "O43": [3.38, 1.1, 0.12], "O51": [10.18, 10.68, 8.68], "O52": [10.9, 1.54, 2.96], "O54": [2.89, 3.16, 1.49], "O55": [1.85, 0.83, 8.4], "O57": [0.01, 3.8, 10.37], "O59": [2.01, 7.77, 2.25], "O60": [8.51, 0.35, 0.04], "O75": [0.1, 1.09, 0.23], "O81": [10.16, 2.54, 7.79], "O86": [1.75, 10.34, 1.54], "Zr92": [2.15, 1.36, 2.16], "Zr97": [9.3, 3.85, 6.47], "Zr103": [1.32, 2.01, 7.03], "Mn110": [9.52, 1.27, 9.34]}}, {"charge": "−1", "unpaired_electrons": 4, "carriers": "on or beside the defect", "lowest_of_the_charges_tried_at_fermi_levels": "above 1.41 eV and below 2.84 eV", "formation_energy_in_r2scan_ev": 7.73, "correction_included_in_hse06_ev": 0.21, "bonds_of_the_added_Mn": "O at 1.86, O at 1.86, O at 1.87, O at 1.98, O at 2.48 Å", "atoms_with_most_spin": [{"atom": "Mn110", "spin": 3.76}], "unpaired_electrons_tried_in_either_method": [0, 2, 4], "starts": {"HSE06": 1, "r²SCAN": 13}, "largest_force_ev_per_angstrom": 0.019, "relaxed_positions_of_atoms_that_moved_over_0.15_angstrom": {"O39": [7.69, 1.95, 8.63], "O43": [3.42, 0.98, 0.12], "O55": [1.8, 1.0, 8.54], "O57": [0.01, 3.75, 10.35], "O81": [10.08, 2.54, 7.68], "Zr96": [9.25, 0.53, 1.97], "Zr103": [1.31, 2.03, 7.06], "Mn110": [9.36, 1.2, 8.95]}}, {"charge": "−2", "unpaired_electrons": 5, "carriers": "on or beside the defect", "lowest_of_the_charges_tried_at_fermi_levels": "above 2.84 eV", "formation_energy_in_r2scan_ev": 10.08, "correction_included_in_hse06_ev": 0.65, "bonds_of_the_added_Mn": "O at 2.09, O at 2.14, O at 2.17, O at 2.19, O at 2.35, O at 2.45 Å", "atoms_with_most_spin": [{"atom": "Mn110", "spin": 4.64}], "unpaired_electrons_tried_in_either_method": [1, 3, 5], "starts": {"HSE06": 1, "r²SCAN": 12}, "largest_force_ev_per_angstrom": 0.047, "relaxed_positions_of_atoms_that_moved_over_0.15_angstrom": {"O43": [3.43, 0.98, 0.07], "O55": [1.7, 1.14, 8.54], "Zr103": [1.27, 2.09, 6.97], "Mn110": [9.76, 1.58, 9.37]}}]}